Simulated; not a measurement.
{"material": "Al2Ca", "structure_type": "C15", "space_group": "Fd-3m (227)", "method": "Plane-wave PAW DFT, on a perfect, fully ordered crystal. r²SCAN, PBEsol and RPBE each relaxed it at 0 K within its space group, and searched its primitive cell for a lower electronic or magnetic state. Each keeps its own lattice. The main method is r²SCAN, whose lattice and moments any further method takes, with no such search. Spin–orbit coupling is left out unless it's named. The linearised Boltzmann equation was solved with harmonic phonons and their couplings from density-functional perturbation theory. It leaves out thermal expansion, anharmonicity, defects, and scattering by other electrons or by spins. A mean resistivity is that of the mean conductivity. A mean free path is the Fermi surface's ρλ over the resistivity, unless it's weighted by the current.", "lab_check": "This method missed its lab check. At room temperature the main method differed from the measured phonon-limited resistivities of 10 compounds by a factor of 1.6 on average (7 too low). Studies of one compound can differ by 70%. It differed from 16 less certain values, most of which include defects' resistance, by a factor of 1.9 on average (15 too low).", "conventional_cell_by_method": {"r²SCAN": {"a_A": 7.9829}, "PBEsol": {"a_A": 7.9408}, "RPBE": {"a_A": 8.092}}, "primitive_cell_in_r²SCAN": {"vectors_A": [[0.0, 3.9915, 3.9915], [3.9915, 0.0, 3.9915], [3.9915, 3.9915, 0.0]], "fractional_sites": [["Ca", 0.5, 0.5, 0.5], ["Ca", 0.75, 0.75, 0.75], ["Al", 0.125, 0.125, 0.125], ["Al", 0.625, 0.125, 0.125], ["Al", 0.125, 0.625, 0.125], ["Al", 0.125, 0.125, 0.625]]}, "by_method": {"r²SCAN": {"resistivity_uohm_cm": {"295 K": 9.91, "373 K": 13.0, "673 K": 24.9}, "at_295_K": {"mean_free_path_nm": 11.8, "current_weighted_mean_free_path_nm": 12.3}, "on_the_0_K_Fermi_surface": {"electron_phonon_coupling": 0.338, "transport_coupling": 0.331, "log_mean_phonon_meV": 24.6, "squared_plasma_energy_eV2": 36.2}}, "PBEsol": {"resistivity_uohm_cm": {"295 K": 10.2, "373 K": 13.4, "673 K": 25.5}, "at_295_K": {"mean_free_path_nm": 11.2, "current_weighted_mean_free_path_nm": 11.6}, "on_the_0_K_Fermi_surface": {"electron_phonon_coupling": 0.331, "transport_coupling": 0.322, "log_mean_phonon_meV": 24.0, "squared_plasma_energy_eV2": 34.5}}, "RPBE": {"resistivity_uohm_cm": {"295 K": 10.7, "373 K": 14.0, "673 K": 26.7}, "at_295_K": {"mean_free_path_nm": 10.8, "current_weighted_mean_free_path_nm": 11.2}, "on_the_0_K_Fermi_surface": {"electron_phonon_coupling": 0.351, "transport_coupling": 0.341, "log_mean_phonon_meV": 23.0, "squared_plasma_energy_eV2": 34.8}}}, "mean_resistivity_at_295_K": {"range_across_methods_as_percent_of_their_mean": 8.1, "over_copper's_in_the_same_functional": {"r²SCAN": 5.97, "PBEsol": 6.28, "RPBE": 5.76}}, "convergence_in_r²SCAN_at_295_K": {"meshes": {"electrons": [12, 12, 12], "phonons": [3, 3, 3], "scattering": [12, 12, 12]}, "compared_with": "only a scattering mesh of half the divisions", "largest_change_of_the_resistivity_along_an_axis_percent": 0.6}, "run_times": ["r²SCAN relaxation of the crystal, with a search for lower electronic states, in the DFT code (6 atoms): 35 s on 16 vCPUs (AMD EPYC).", "PBEsol relaxation of the crystal, with a search for lower electronic states, in the DFT code (6 atoms): 25 s on 32 vCPUs (AMD EPYC).", "RPBE relaxation of the crystal, with a search for lower electronic states, in the DFT code (6 atoms): 27 s on 32 vCPUs (AMD EPYC).", "r²SCAN phonons and phonon-limited resistivity, in the DFT code, 2 runs (6 atoms): 232 to 287 s each on 32 vCPUs (AMD EPYC).", "PBEsol phonons and phonon-limited resistivity, in the DFT code, 2 runs (6 atoms): 176 to 191 s each on 32 vCPUs (AMD EPYC).", "RPBE phonons and phonon-limited resistivity, in the DFT code, 2 runs (6 atoms): 156 to 203 s each on 32 vCPUs (AMD EPYC)."]}